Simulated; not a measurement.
{"formula": "MoPd2Au2", "space_group": "P-3m1", "property": "orbital make-up of the electronic states", "method": {"name": "r²SCAN, with Löwdin's projections of the states", "program": "our DFT code", "known_error": "In our tests on 61 crystals, our DFT code and VASP agreed within 0.05 eV on a centre and 1 point on a share nine times in ten, but another choice of orbitals often changes a share by 10 to 60% of itself, and typically moves a centre by 0.1 eV, or by 0.3 for an early metal's d and 0.7 for a metal's p."}, "notes": ["Our DFT code projects the states on free atoms' orbitals, made orthogonal by Löwdin's method, and our own script averages over energy, so counts and shares are approximate.", "A shell's centre is the mean energy of the middle 80% of its filled states, over all its element's atoms, and its marks are the means around their 10% and 90% points. Its count includes its share of the bonds, so a formally empty shell has one too.", "Energies are from the Fermi level, and states are counted down to −12 eV, or −17 for Mo 4d. A shell may have gaps between its marks, so its centre is a mean and needn't be a level. Weight in a distant band can pull a mark far out, and the centre too.", "Densities of states are of both spins, and are converged to about 5%, except beside narrow peaks and in dips. Those at the Fermi level are averaged over about 0.1 eV, so beside a steep edge they take in its tail.", "The rest of the states lies in shells that aren't named, such as most elements' outer s, or in no orbital, as between the atoms. Most metals' empty p shells aren't projected on, so their neighbours' counts and shares take in part of that weight.", "These states are calculated without spin–orbit coupling, which would split Au 5d."], "structure": {"cell": {"a": 2.806, "c": 11.805}, "sites": [["Mo", "1a", 0, 0, 0], ["Pd", "2d", "1/3", "2/3", 0.1859], ["Au", "2d", "1/3", "2/3", 0.6096]], "relaxed_in": "r²SCAN", "starting_structure": "a calculated one from the Alexandria database"}, "values": {"filled_shells": {"Mo 4d": {"electrons_per_atom": 5.1, "centre_eV": -2.71, "lower_mark_eV": -5.0, "upper_mark_eV": -0.4}, "Pd 4d": {"electrons_per_atom": 9.2, "centre_eV": -3.05, "lower_mark_eV": -5.1, "upper_mark_eV": -1.1}, "Au 5d": {"electrons_per_atom": 9.7, "centre_eV": -4.3, "lower_mark_eV": -6.3, "upper_mark_eV": -2.1}}, "states_at_the_fermi_level_per_eV_per_atom": 0.85, "mean_states_per_eV_per_atom_in_ranges_from_the_fermi_level": {"−1.5 to 0 eV": 0.73, "−0.3 to 0 eV": 0.73, "0 to 0.3 eV": 0.64, "0 to 1.5 eV": 0.54}, "shares_at_the_fermi_level_percent": {"Mo 4d": 42, "Pd 4d": 38, "Au 5d": 5, "the rest": 15}, "states_at_the_fermi_level_per_eV_per_atom_of_its_element": {"Mo 4d": 1.77, "Pd 4d": 0.8, "Au 5d": 0.11}}, "ground_state": {"method": "r²SCAN", "program": "our DFT code", "energy_above_hull_meV_per_atom": 71, "magnetic_order": "none"}, "notes_on_the_results": {"notes": ["Within 1.5 eV of the Fermi level the density of states, per eV and atom and averaged over about 0.1 eV, is highest (0.90) at −1.40 eV. Within 1.5 eV of the Fermi level it is lowest (0.47) at +1.20 eV."]}, "run_times": {"this_property": ["Our DFT code, r²SCAN single point with density of states (5 atoms, 588 k-points, 4,374-point k-mesh for the density of states): 63 s on 4 vCPUs (Intel Xeon)."]}}